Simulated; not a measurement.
{"formula": "LaPd4Sn12", "space_group": "Im-3", "property": "optical response and colour of a metal", "method": {"name": "r²SCAN", "program": "dft", "known_error": "In our tests on 21 metals, its reflectance near 633 nm missed the measured one by 4 percentage points in the median, but by 19 to 28 in copper, TiN and AuAl₂, and in an earlier test by 38 in VN."}, "notes": ["The spectrum is that of independent particles, without local fields or spin–orbit coupling. The free electrons' damping isn't calculated, but taken as 0.1 eV. The transitions between bands are smeared by 0.1 eV, and their lifetimes, which would smooth peaks and dips, are left out.", "A reflectance is a flat surface's at normal incidence, and the colour is that of its mirror reflection in daylight. They and ε are means over polarisations. The film is free-standing and has that mean ε, and the sunlight is AM1.5G. The sphere is far smaller than the wavelength, and a value for a range is a mean over photon energy. The dip is the lowest clear local minimum from 390 to 750 nm, and its place is only rough.", "r²SCAN misplaces the f levels of La, so the transitions from or to them are unreliable.", "The lowest plasmon is taken as the first energy at which ε₁ rises through zero with an ε₂ under 2, or under 5 if that zero is sharp. The strongest peak of energy loss can lie far higher. Over 8 eV ε₁ often grazes zero, so the plasmon can be many eV wide, and another zero could have counted. Its energy hasn't been tested against measurement.", "The remaining notes are on the crystal's structure and ground state.", "r²SCAN puts grey tin, the reference for Sn, about 0.1 eV per atom too far below white tin, the metal (against the real difference in Mehl et al., arXiv:2010.07168). So a metal's formation energy can be about 0.1 eV too high for each Sn atom, as our fit to measured intermetallics also finds, with a wide scatter. That changes its energy above the hull only where elemental Sn is a competing phase."], "values": {"unscreened_plasma_energy_of_free_electrons_eV": 3.31, "lowest_plasmon_eV": 13.3, "interband_onset_eV": null, "reflectance_percent": {"450 nm": 66, "550 nm": 67, "633 nm": 65, "650 nm": 65}, "permittivity_at_633_nm": {"ε1": -7.7, "ε2": 32}, "dip_in_reflectance": {"wavelength_nm": 740, "reflectance_percent": 63}, "interband_ε2": {"0.5 eV": 105, "0.75 eV": 75, "1 eV": 51, "1.25 eV": 40, "1.5 eV": 33, "2 eV": 31, "3 eV": 14, "5 eV": 4.9}, "plasmonic_quality_−ε1/ε2_at_633_nm": 0.24, "colour_CIELAB": {"L*": 85, "a*": -2, "b*": 1, "C*": 2}, "sunlight_absorbed_by_an_opaque_piece_percent": 32, "daylight_through_a_10_nm_film_percent": 14, "absorption_of_a_small_sphere_in_water_um2_per_um3": {"400 to 700 nm": 12, "700 to 1350 nm": 3.8}, "mean_interband_ε2_from_800_to_2500_nm": 57}, "structure": {"cell": {"a": 9.447}, "sites": [["La", "2a", 0, 0, 0], ["Pd", "8c", 0.25, 0.25, 0.25], ["Sn", "24g", 0, 0.16, 0.3453]], "relaxed_in": "r²SCAN", "starting_structure": "a calculated one from the Alexandria database"}, "ground_state": {"method": "r²SCAN", "program": "dft", "energy_above_hull_meV_per_atom": 33, "magnetic_order": "none"}, "notes_on_the_results": {"notes": ["With the transitions between bands, the lowest plasmon lies at 13.30 eV, where the mean ε₁ rises through zero and ε₂, with the free electrons' part, is 0.70.", "The mean ε₂ of the transitions between bands is already over 1 at 0.3 eV, the lowest energy that is looked at, so no onset is given. A clear window, in which it stays under 1 just above the plasmon, is looked for only where the plasmon lies under 5 eV.", "The absorption of a small sphere of it in water has no strong, clear peak between 0.5 and 5 eV, but rises to 101 μm² per μm³ by 5 eV. The sphere's plasmon needs ε₁ near −3.5 and a small ε₂."]}, "run_times": {"this_property": ["r²SCAN single point with independent-particle optics (17 atoms, 6×6×6 k-mesh, 277 bands, k·p interpolation between the k-points): 1.9 min on 4 vCPUs (Intel Xeon)."]}}